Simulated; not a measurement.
{"formula": "C5H6OS2", "space_group": "P2_1/c", "property": "electric field gradients and quadrupole couplings", "method": {"name": "r²SCAN+rVV10", "program": "dft", "known_error": "In our tests on 74 crystals, 83 quadrupole couplings of various elements lay typically 10% from the measured ones, and within 25% four times in five, though small ones can be far off."}, "notes": ["The gradients are for atoms at rest. Vzz is the tensor's principal value of largest size. A coupling is the size of eQVzz/h, for the isotope's tabulated quadrupole moment Q (Stone, IAEA, INDC(NDS)-0833, 2021). A site's number counts its element's sites in the structure's order.", "Our tests had no ²H. Where water or a CH₃, NH₃ or NH₄ group turns, a measured coupling is an average, and can be far smaller.", "The remaining notes are on the crystal's structure and ground state.", "In a crystal of molecules, the gap in r²SCAN+rVV10 was typically 35 to 45% narrower than by G₀W₀ in our tests."], "caution": "Some of these results are doubtful; see the notes after them.", "structure": {"cell": {"a": 3.802, "b": 12.034, "c": 13.242, "beta": 89.87}, "sites": [["C", "4e", 0.0324, 0.1059, 0.0754], ["C", "4e", 0.0862, 0.1848, 0.5988], ["C", "4e", 0.0606, 0.648, 1.0002], ["C", "4e", 0.1268, 0.2095, 0.1307], ["C", "4e", 0.3778, 0.1671, 0.7794], ["H", "4e", 0.1009, 0.6246, 0.4952], ["H", "4e", 0.143, 0.1108, 0.4521], ["H", "4e", 0.139, 0.5529, 0.3788], ["H", "4e", 0.1756, 0.7173, 0.0414], ["H", "4e", 0.2672, 0.0572, 0.0581], ["H", "4e", 0.2646, 0.5851, 0.989], ["O", "4e", 0.4902, 0.6339, 0.6429], ["S", "4e", 0.2264, 0.0802, 0.6808], ["S", "4e", 0.3088, 0.1913, 0.2502]], "relaxed_in": "r²SCAN+rVV10", "starting_structure": "a measured one from the Crystallography Open Database"}, "values": {"sites": {"C1": {"Vzz_1e21_V_per_m2": 1.36, "asymmetry": 0.32}, "C2": {"Vzz_1e21_V_per_m2": -1.79, "asymmetry": 0.84}, "C3": {"Vzz_1e21_V_per_m2": 1.19, "asymmetry": 0.5}, "C4": {"Vzz_1e21_V_per_m2": -2.04, "asymmetry": 0.46}, "C5": {"Vzz_1e21_V_per_m2": -2.32, "asymmetry": 0.78}, "H1": {"Vzz_1e21_V_per_m2": 2.78, "asymmetry": 0.06, "isotope": "2H", "quadrupole_coupling_size_MHz": 0.192, "highest_NQR_line_MHz": 0.147}, "H2": {"Vzz_1e21_V_per_m2": 2.76, "asymmetry": 0.03, "isotope": "2H", "quadrupole_coupling_size_MHz": 0.191, "highest_NQR_line_MHz": 0.145}, "H3": {"Vzz_1e21_V_per_m2": 2.74, "asymmetry": 0.04, "isotope": "2H", "quadrupole_coupling_size_MHz": 0.189, "highest_NQR_line_MHz": 0.144}, "H4": {"Vzz_1e21_V_per_m2": 2.74, "asymmetry": 0.05, "isotope": "2H", "quadrupole_coupling_size_MHz": 0.189, "highest_NQR_line_MHz": 0.144}, "H5": {"Vzz_1e21_V_per_m2": 2.78, "asymmetry": 0.06, "isotope": "2H", "quadrupole_coupling_size_MHz": 0.192, "highest_NQR_line_MHz": 0.146}, "H6": {"Vzz_1e21_V_per_m2": 2.79, "asymmetry": 0.03, "isotope": "2H", "quadrupole_coupling_size_MHz": 0.193, "highest_NQR_line_MHz": 0.146}, "O": {"Vzz_1e21_V_per_m2": -12.4, "asymmetry": 0.32, "Vzz_axis": "at 90° to its shortest bond (to C)", "isotope": "17O", "quadrupole_coupling_size_MHz": 7.65, "highest_NQR_line_MHz": 2.25}, "S1": {"Vzz_1e21_V_per_m2": 17.0, "asymmetry": 0.93, "isotope": "33S", "quadrupole_coupling_size_MHz": 28.5, "highest_NQR_line_MHz": 16.2}, "S2": {"Vzz_1e21_V_per_m2": 17.1, "asymmetry": 0.91, "isotope": "33S", "quadrupole_coupling_size_MHz": 28.7, "highest_NQR_line_MHz": 16.2}}}, "ground_state": {"method": "r²SCAN+rVV10", "program": "dft", "energy_above_hull_meV_per_atom": 149, "magnetic_order": "none"}, "notes_on_the_results": {"notes": ["By Löwdin's projections, O's p orbital along the axis of Vzz holds 1.76 electrons, and the two across it 1.48 each on average. These counts move charge from anions to cations, so they compare only between sites with like neighbours, and to about 0.03 electron. In our tests such counts followed large changes of a gradient, but not always those of about 10%.", "Where the asymmetry is near 1, Vzz's sign and axis say little.", "The remaining notes are on the crystal's structure and ground state.", "Its volume ends 5% smaller than in the measured structure from which it began. The calculation leaves out thermal and zero-point expansion."]}, "run_times": {"this_property": ["r²SCAN+rVV10 single point with electric field gradients (56 atoms, 72 k-points): 26 s on 16 vCPUs (AMD EPYC).", "r²SCAN+rVV10 single point (56 atoms, 72 k-points): 22 s on 16 vCPUs (AMD EPYC).", "Together these used 13 vCPU-minutes."]}}